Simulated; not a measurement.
{"formula": "C3H7ClFN", "space_group": "P2_1/c", "property": "orbital make-up of the electronic states", "method": {"name": "r²SCAN+rVV10, with Löwdin's projections of the states", "program": "our DFT code", "known_error": "In our tests on 61 crystals, our DFT code and VASP agreed within 0.05 eV on a centre and 1 point on a share nine times in ten, but another choice of orbitals often changes a share by 10 to 60% of itself, and typically moves a centre by 0.1 eV, or by 0.3 for an early metal's d and 0.7 for a metal's p."}, "notes": ["Our DFT code projects the states on free atoms' orbitals, made orthogonal by Löwdin's method, and our own script averages over energy, so counts and shares are approximate.", "A shell's centre is the mean energy of the middle 80% of its filled states, over all its element's atoms, and its marks are the means around their 10% and 90% points. Its count includes its share of the bonds, so a formally empty shell has one too.", "What a shell has below the lowest energy that is counted, as in the 2s bands of N, O and F, is left out, so its count can be short.", "Energies are from the valence-band top, and states are counted down to −12 eV. A shell may have gaps between its marks, so its centre is a mean and needn't be a level. Weight in a distant band can pull a mark far out, and the centre too.", "The shares of the highest filled and the lowest empty state are means over any states that are degenerate with them. Those within 0.3 eV can differ, since a flatter band nearby can outweigh that state.", "The rest of the states lies in shells that aren't named, such as most elements' outer s, or in no orbital, as between the atoms.", "The remaining notes are on the crystal's structure and ground state.", "In a crystal of molecules, the gap in r²SCAN+rVV10 was typically 35 to 45% narrower than by G₀W₀ in our tests."], "values": {"filled_shells": {"C 2p": {"electrons_per_atom": 2.7, "centre_eV": -5.05, "lower_mark_eV": -8.4, "upper_mark_eV": -2.2}, "H 1s": {"electrons_per_atom": 0.6, "centre_eV": -5.62, "lower_mark_eV": -9.1, "upper_mark_eV": -2.7}, "N 2p": {"electrons_per_atom": 3.4, "centre_eV": -6.39, "lower_mark_eV": -9.0, "upper_mark_eV": -2.8}, "Cl 3p": {"electrons_per_atom": 5.7, "centre_eV": -0.44, "lower_mark_eV": -0.9, "upper_mark_eV": -0.1}, "F 2p": {"electrons_per_atom": 5.3, "centre_eV": -4.77, "lower_mark_eV": -8.2, "upper_mark_eV": -2.3}}, "shares_within_0.3_eV_of_the_valence_band_top_percent": {"Cl 3p": 95, "N 2p": 2, "C 2p": 2, "the rest": 1}, "shares_within_0.3_eV_of_the_conduction_band_bottom_percent": {"H 1s": 35, "C 2p": 32, "F 2p": 3, "N 2p": 2, "Cl 3p": 1, "the rest": 27}, "shares_of_the_highest_filled_state_percent": {"Cl 3p": 97, "N 2p": 1, "C 2p": 1, "the rest": 1}, "shares_of_the_lowest_empty_state_percent": {"H 1s": 38, "C 2p": 30, "F 2p": 3, "N 2p": 2, "the rest": 27}}, "structure": {"cell": {"a": 6.721, "b": 7.573, "c": 10.569, "beta": 121.37}, "sites": [["C", "4e", 0.0067, 0.1457, 0.1539], ["C", "4e", 0.0965, 0.701, 0.9552], ["C", "4e", 0.2389, 0.5685, 0.4164], ["H", "4e", 0.0646, 0.7064, 0.0459], ["H", "4e", 0.0638, 0.5694, 0.9079], ["H", "4e", 0.1447, 0.0665, 0.1576], ["H", "4e", 0.2726, 0.4551, 0.4885], ["H", "4e", 0.3004, 0.5453, 0.3404], ["H", "4e", 0.4265, 0.6898, 0.9679], ["H", "4e", 0.4402, 0.7151, 0.6206], ["N", "4e", 0.3398, 0.7347, 0.5066], ["Cl", "4e", 0.456, 0.3898, 0.1723], ["F", "4e", 0.09, 0.2019, 0.2993]], "relaxed_in": "r²SCAN+rVV10", "starting_structure": "a measured one from the Crystallography Open Database"}, "ground_state": {"method": "r²SCAN+rVV10", "program": "our DFT code", "energy_above_hull_meV_per_atom": 226, "magnetic_order": "none"}, "notes_on_the_results": {"notes": ["The remaining notes are on the crystal's structure and ground state.", "Its volume ends 7% smaller and its cell's b ends 9% shorter than in the measured structure from which it began. The calculation leaves out thermal and zero-point expansion."]}, "run_times": {"this_property": ["Our DFT code, r²SCAN+rVV10 single point with density of states (52 atoms, 48 k-points, 432-point k-mesh for the density of states): 60 s on 16 vCPUs (AMD EPYC)."]}}